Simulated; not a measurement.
{"formula": "Sr3Fe3NbSi2O14", "space_group": "P321", "property": "thermal expansion", "method": {"name": "the quasi-harmonic approximation to first order (Grüneisen's relation), by finite displacements in r²SCAN+U", "program": "The DFT code for the forces and stresses, with our own scripts for the phonons and their sums", "known_error": "In our test of r²SCAN on 31 insulators without moments, mostly simple and all bonded in three dimensions, the mean coefficient near 300 K was typically 9% from the measured one, and nine in ten were within 20%, while the seven whose axes were compared, all uniaxial, were typically 1 × 10⁻⁶/K off along an axis and 4 at worst, which a crystal that expands more may exceed."}, "notes": ["The phonons are frozen waves at one special wavevector, in a supercell of 92 atoms, with the crystal pulled and pushed by up to 0.8%.", "The modes and the stiffness are kept as at 0 K, so above 300 K a real crystal's coefficient usually rises further than these do.", "The full quasi-harmonic approximation, which lets the crystal soften as it swells and here, as a simplification, takes each frequency as a straight line in the strain, tends to overshoot in insulators.", "The listed modes are at the volume of 0 K, and their Grüneisen parameters are for pressure from all sides. A single mode's is less sure than a group's, above all at a low frequency.", "Left out are defects, melting and other changes of phase, and any anharmonicity beyond the modes' shift with strain.", "The spins are held in their order of 0 K at every temperature, so the change of volume as that order is lost, as in Invar, is left out too, as is their heat capacity.", "Heat's excitation of an ion's low-lying d or f levels isn't calculated, so where such levels are unequally filled the axes can be far off.", "A mean coefficient is over the directions, and at one temperature unless a range is named. The bulk moduli are Reuss's bound. Those at 0 and 300 K are the static lattice's at those temperatures' volumes, so they have only the softening that comes from swelling. The modes are grouped by frequency, and their Grüneisen parameters are weighted by heat capacity. Those, the thermal pressures and any compliances are at the volume of 0 K with zero-point motion, and the mean coefficient is the thermal pressure over three times the modulus there.", "Wavevectors q are in the reciprocal axes of the conventional cell.", "The remaining notes are on the crystal's structure and ground state.", "In our tests on oxides, the gap in r²SCAN with a U missed measured ones by 0.5 eV on average, and was about as often too wide as too narrow.", "r²SCAN+U can choose the wrong magnetic order, or give one to a crystal that really has none."], "caution": "Some of these results are doubtful; see the notes after them.", "structure": {"cell": {"a": 8.321, "c": 5.141}, "sites": [["Sr", "3e", 0.4302, 0, 0], ["Fe", "3f", 0.7519, 0, 0.5], ["Nb", "1a", 0, 0, 0], ["Si", "2d", "1/3", "2/3", 0.4605], ["O", "2d", "1/3", "2/3", 0.7718], ["O", "6g", 0.0842, 0.2188, 0.7689], ["O", "6g", 0.1669, 0.6923, 0.3289]], "relaxed_in": "r²SCAN+U (U = 2.5 eV on Fe)", "starting_structure": "a calculated one from the Materials Cloud three-dimensional crystals database, as copied in the data set Massive Atomic Diversity"}, "values": {"mean_linear_expansion_at_300_K_1e-6_per_K": 6.1, "expansion_by_axis_at_300_K_1e-6_per_K": {"a": 5.7, "b": 5.7, "c": 6.9}, "thermal_pressure_by_axis_at_300_K_MPa_per_K": {"a": 1.6, "b": 1.6, "c": 2.1}, "compliances_at_0_K_per_TPa": {"S11 + S12": 6.72, "S13": -2.47, "S33": 7.1}, "mean_linear_expansion_by_temperature_1e-6_per_K": {"100 K": null, "200 K": 4.8, "300 K": 6.1, "400 K": 6.8, "500 K": 7.2, "700 K": 7.6, "1000 K": 7.8, "1300 K": 7.9}, "mean_linear_expansion_from_300_to_1000_K_1e-6_per_K": 7.3, "fully_quasi_harmonic_expansion_at_300_K_1e-6_per_K": 6.2, "mean_gruneisen_parameter_at_300_K": 0.75, "mean_frequency_by_third_of_the_modes_cm-1": {"lowest": 124, "middle": 325, "highest": 699}, "gruneisen_parameter_by_third_of_the_modes": {"lowest": 0.7, "middle": 0.8, "highest": 0.8}, "part_of_mean_expansion_by_third_of_the_modes_1e-6_per_K": {"lowest": 2.4, "middle": 2.5, "highest": 1.2}, "thermal_pressure_at_300_K_MPa_per_K": 1.7, "zero_point_swelling_percent_of_volume": 0.64, "volume_at_300_K_Å3_per_atom": 13.53, "density_at_300_K_g_per_cm3": 4.29, "static_bulk_modulus_GPa": 96, "bulk_modulus_at_0_K_GPa": 94, "bulk_modulus_at_300_K_GPa": 93, "heat_capacity_at_constant_pressure_at_300_K_J_per_K_mol_atoms": 18.5, "specific_heat_at_300_K_J_per_g_K": 0.531, "calculated_wavevectors": [{"at": "q = (1/4, 1/4, 1/4)", "modes_as_cm-1_and_gruneisen_parameter": [[57, -1.1], [58, -1.0], [71, 0.4], [81, 0.4], [86, 0.7], [91, 0.8], [93, 0.3], [102, 1.1], [104, 1.1], [111, 1.8], [114, 1.3], [121, 1.2], [125, -0.4], [131, 0.3], [135, 0.4], [149, 0.7], [157, 1.1], [166, 0.8], [171, 1.09], [173, 1.31], [178, 1.38], [182, 1.45], [191, 0.75], [197, 0.94], [206, 0.85], [208, 0.87], [218, 0.88], [228, 1.4], [236, 1.58], [255, 0.92], [261, 0.88], [279, 0.56], [294, 0.56], [298, 0.61], [302, 0.57], [310, 0.74], [324, 0.43], [328, 0.41], [358, 0.42], [426, 0.8], [430, 0.65], [434, 0.68], [445, 0.64], [466, 1.67], [478, 0.98], [502, 1.35], [510, 1.13], [521, 1.21], [537, 0.69], [539, 0.78], [546, 0.79], [549, 0.75], [561, 1.14], [572, 0.89], [582, 0.68], [594, 0.71], [603, 0.74], [616, 0.78], [653, 0.81], [663, 0.73], [775, 0.37], [843, 0.58], [867, 0.5], [873, 0.49], [878, 0.46], [889, 0.47], [923, 0.48], [991, 0.33], [996, 0.33]]}]}, "ground_state": {"method": "r²SCAN+U", "program": "dft", "energy_above_hull_meV_per_atom": 13, "magnetic_order": "ferrimagnetic", "kind_of_order_is_decided_in_this_method": false}, "notes_on_the_results": {"notes": ["The wavevectors were chosen by the learned potential PET-OMat, which gives 5.5 × 10⁻⁶/K for the mean coefficient at 300 K, on a structure that the potential relaxed and DFT didn't.", "Modes with a negative Grüneisen parameter, which the crystal has, can vary much over the zone, and no finer set could be had, so how much is missed by sampling so few wavevectors isn't known.", "At 100 K these wavevectors give a mean coefficient of 2.6 × 10⁻⁶/K, which may be far off and isn't counted as a result, since they stand poorly for the lowest modes.", "The Grüneisen parameter of each group of modes may be off by 0.4 or more.", "Modes with a negative Grüneisen parameter cancel 6% of what the rest adds to the mean coefficient.", "In DFT the crystal has no imaginary mode at the wavevectors that were calculated for these numbers, near the volume that zero-point motion gives it. It is stable throughout the zone in the learned potential PET-OMat, on a structure that the potential relaxed and DFT didn't.", "A separate calculation of its harmonic spectrum, by frozen waves, found no imaginary mode at its own wavevectors.", "The remaining notes are on the crystal's structure and ground state.", "The magnetic order is undecided, since most of the net moment is that of Fe spins, alone or in chains or layers, on which the other spins' couplings largely cancel, and no order was obtained that differs only in that these alternate.", "A non-collinear magnetic order, of which none was calculated, is likely to be lower.", "In its magnetic order, a distortion shifts atoms by up to 0.02 Å, which is averaged out in the structure that is given."]}, "run_times": {"this_property": ["The learned potential PET-OMat, relaxation, and quasi-harmonic phonons in supercells (23-atom unit cell): 4.3 min on 4 vCPUs (AMD EPYC).", "r²SCAN+U single point, 354 runs (spin-polarised): from 14 s (23 atoms, 72 k-points) to 5.3 min (92 atoms, 18 k-points) on 16 vCPUs, summing to 9.5 h.", "Together these used 152 vCPU-hours."]}}